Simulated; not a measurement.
{"step": "SiCl2* → SiCl* + Cl*", "covered_by": "N*, 20 in the cell, or 14.8 a nm²", "face": "Mo₃Si(110)", "about": "Part of a network of reactions for the thermal atomic layer deposition of Mo3Si on itself. The slab was cut from the crystal at rev-vdW-DF2's lattice (a = 4.891 Å), and is 6.7 Å thick, with its lowest 44% of atoms held and Si outermost. In rev-vdW-DF2 it had the lowest surface energy of 15 endings of 5 low-index faces that aren't polar, each in its smallest cell, at chemical potentials midway between those of the film's equilibria with its two neighbouring solids. In rev-vdW-DF2's tests of this slab with Cl, CO and an adatom, a finer k-mesh than the energies' moved an energy of adsorption by up to 0.008 eV (0.5%), a wider cell (where the site was the same) by 0.005 eV (0.3%), and more held layers by 0.05 eV (3.1%), where the percentages are of those energies' mean size.", "method": "Plane-wave PAW DFT in our DFT code. rev-vdW-DF2 made the structures and vibrations, from starts that learned potentials proposed, and r²SCAN+rVV10, optB88-vdW and RPBE are single points on those structures. optB88-vdW is close kin to rev-vdW-DF2, so their agreement shows little. RPBE has no dispersion, so it binds large fragments too weakly, to the slab and to each other. A star marks what is adsorbed. Energies are electronic, with no zero-point energy unless they say so. PET-MAD ran with D3 dispersion. The slab is Mo48Si24, with its lowest 32 atoms held, in a cell of 1.35 nm² by 22.5 Å, with a dipole correction. Its k-mesh is 2×2 shifted for structures and 3×3 shifted for energies, which are extrapolated from a Gaussian smearing of 0.2 eV. Each energy had a search for lower electronic states. rev-vdW-DF2's also tested for a magnet, and the other methods have spin only where it found one. In a bond or a structure the slab's atoms are marked (s) and the layer's (l), and z is from the slab's highest atom under the layer alone. Atoms count as bonded within 1.22 times the sum of their covalent radii plus 0.1 Å, and hollows of different stacking aren't told apart. Wavenumbers are with the slab held still, so by the reduced mass the stretch of a bond to one of its atoms is too low, by up to about half where that atom is much the lighter. The layer is held still too, so the stretch of a heavy atom's bond to one of its light atoms can be several times too low. The layer's copies are spectators, and whatever the equation names is added to them. Every structure has that same count, which stay whole on the slab but are arranged anew, and its energy is taken against the layer alone, as its own search arranged it, which needn't be the lowest way. What is added can squeeze the spectators into the rest of a small cell, which can cost more than on a wide face at this coverage. Only a metal atom that is added, bare or in a complex, may bond to spectators, and not if one of its ligands is their like. Any other bond to one counts as another species, and so as another step. Whether such a layer would form, or last at a process's temperature, isn't tested here. Each reactant and product is at its lowest found, in a cell of its own with the whole layer.", "the_layer_alone_in_rev-vdW-DF2": {"copies_by_their_bonds": {"N to 2 Mo and 2 Si": 5, "N to 1 Mo and 1 Si": 5, "N to 4 Mo": 3, "N to 2 Mo and 1 Si": 2, "N to 4 Mo and 1 Si": 2, "N to 3 Mo and 1 Si": 2, "N to 1 Mo and 2 Si": 1}, "copies_under_a_slab_atom": 4, "it_rebuilds_the_face": "It moves atoms of the slab by up to about 1.5 Å."}, "search": "The learned potential PET-MAD began 18 scans and 40 guesses with the bonds half made, tried tops in 64 further arrangements of the spectators, and refined the lowest. DFT tried 2 of its lowest paths, and a lower one may exist. Moves between sites, of the spectators too, are taken to be faster than the step.", "known_errors": ["Against 15 barriers of small molecules on Ru, Rh, Ir and NiAl, derived from measurements (three are those of functionals that match molecular beams, one of them RPBE), the mean absolute error was 0.41 eV (46% of the mean size) in rev-vdW-DF2, 0.50 (55%) in r²SCAN+rVV10, 0.35 (39%) in optB88-vdW and 0.16 (18%) in RPBE. On average rev-vdW-DF2 put the 7 from the gas 0.56 eV (77%) too low, the 5 splittings on the surface 0.29 eV (31%) too low and the 3 recombinations 0.28 eV (22%) too high. In rev-vdW-DF2, 29 differences between them of over 0.2 eV (0.87 on average) were 58% off, and 86% had the right sign. So rev-vdW-DF2 missed our pass mark (0.2 eV and 25%, with differences under 50% off and 85% right in sign). RPBE met it. Trends between faces are barely tested. No measured case had a halogen, a precursor or a large ligand, or was on Mo or a silicide.", "That check is of clean faces. Among spectators only two values were checked, water's binding among O on Ru and CO's barrier to burning among O on Rh (with 0.44 of a layer, against the measured 0.5), and the mean absolute error was 0.18 eV (20% of the mean size) in rev-vdW-DF2, 0.33 (37%) in r²SCAN+rVV10, 0.18 (21%) in optB88-vdW and 0.27 (30%) in RPBE. These are too few for a pass.", "A lower arrangement may exist. A fragment that is no step's reactant has seldom had such a start.", "Of 161 random states and tops on covered faces, a search twice as long from another seed found one lower by over 0.1 eV for 29 (18%), by 1.12 eV at most, and only a higher one for 25. It found one for 1 of the 2 that had none.", "In 14 random cases with no spin in the narrower cells, VASP's r²SCAN+rVV10 gave the saddles' heights over their two ends within 0.008 eV of this program's on average (1.0% of their mean size), and 0.04 eV at worst."], "outcome": "The top is a saddle that was converged on DFT's forces, with a negative curvature along its mode. DFT relaxations from its two sides gave the structures before and after it. Those could stop at 0.05 eV/Å, so either may be a shelf and no true minimum.", "top_above_the_reactants_eV": {"covered": {"rev-vdW-DF2": 0.69, "r²SCAN+rVV10": 0.8, "optB88-vdW": 0.69, "RPBE": 0.71, "range": "0.11 eV, 15% of their mean size (0.11 eV without RPBE)"}, "clean": {"rev-vdW-DF2": 0.42, "r²SCAN+rVV10": 0.46, "optB88-vdW": 0.44, "RPBE": 0.31}}, "top_above_the_free_molecule_eV": {"covered": {"r²SCAN+rVV10": -2.14, "optB88-vdW": -2.21, "RPBE": -0.77, "signs": "agree"}, "clean": {"rev-vdW-DF2": -1.96, "r²SCAN+rVV10": -2.21, "optB88-vdW": -1.89, "RPBE": -1.35}}, "top_above_the_products_eV": {"covered": {"rev-vdW-DF2": 0.81, "r²SCAN+rVV10": 0.93, "optB88-vdW": 0.45, "RPBE": 0.09, "range": "0.84 eV, 147% of their mean size (0.48 eV without RPBE)"}, "clean": {"rev-vdW-DF2": 0.41, "r²SCAN+rVV10": 0.48, "optB88-vdW": 0.39, "RPBE": 0.33}}, "reaction_energy_eV": {"covered": {"rev-vdW-DF2": -0.12, "r²SCAN+rVV10": -0.13, "optB88-vdW": 0.24, "RPBE": 0.62, "range": "0.75 eV, 270% of their mean size (0.37 eV without RPBE)", "signs": "differ"}, "clean": {"rev-vdW-DF2": 0.01, "r²SCAN+rVV10": -0.02, "optB88-vdW": 0.05, "RPBE": -0.03}}, "rise_of_the_top_from_the_clean_face_eV": {"r²SCAN+rVV10": 0.07, "optB88-vdW": -0.32, "RPBE": 0.57, "signs": "differ"}, "rates": {"about": "By transition-state theory, at kT/h over the highest in free energy of the top and the two sides, with no tunnelling, diffusion or count of equivalent paths. Where two fragments meet, a constant is per site, and is to be multiplied by both coverages. The adsorbate's atoms vibrate harmonically on a rigid slab, with imaginary modes and those under 50 cm⁻¹ raised to that, which understates the entropy of what is loosely bound. They leave out the layer's own vibrations and the entropy of its arrangements.", "°C": [200, 300, 400], "forward": {"rev-vdW-DF2_zero_point_change_to_the_top_eV": -0.02, "rev-vdW-DF2_prefactor_over_the_top_at_300_°C_per_s": "4.1e+12", "log10_rate_constant_per_s": {"rev-vdW-DF2": [5.5, 6.7, 7.6], "r²SCAN+rVV10": [4.3, 5.7, 6.8], "optB88-vdW": [5.5, 6.8, 7.7], "RPBE": [5.3, 6.6, 7.5], "range": [1.2, 1.1, 0.9], "range_without_RPBE": [1.2, 1.1, 0.9]}}, "backward": {"rev-vdW-DF2_zero_point_change_to_the_top_eV": -0.01, "rev-vdW-DF2_prefactor_over_the_top_at_300_°C_per_s": "8.6e+12", "log10_rate_constant_per_s": {"rev-vdW-DF2": [4.4, 5.9, 7.0], "r²SCAN+rVV10": [3.1, 4.9, 6.1], "optB88-vdW": [8.2, 9.1, 9.6], "RPBE": [12.1, 12.2, 12.4], "range": [9.0, 7.3, 6.3], "range_without_RPBE": [5.1, 4.2, 3.5]}}, "from_the_gas": {"about": "Of an ideal gas that is trapped at every collision, and then either leaves or takes this step, on 15 sites a nm². It assumes a free way to where the path begins, which may be a ready hole in the layer, so the real chance may be orders of magnitude lower.", "collisions_per_site_and_s_at_10_Pa": [8100.0, 7400.0, 6800.0], "log10_chance_per_collision_if_the_way_in_is_free": {"rev-vdW-DF2": [0.0, 0.0, 0.0], "r²SCAN+rVV10": [0.0, 0.0, 0.0], "optB88-vdW": [0.0, 0.0, 0.0], "RPBE": [0.0, 0.0, -0.1], "range": [0.0, 0.0, 0.1], "range_without_RPBE": [0.0, 0.0, 0.0]}}}, "in_rev-vdW-DF2": {"apart": {"SiCl2*": "Cl to 1 Mo; Si to 1 Mo and 1 Si", "Cl*": "Cl to 1 Si", "SiCl*": "Si to 1 Mo and 1 Si; Cl to 1 Mo"}, "along_the_path": {"before": {"eV_against_the_top_on_the_structures_mesh": -0.69, "parting_Cl1–Si2_Å": 2.13, "bonded": "Cl to 1 Mo; Si to 1 Mo and 1 Si"}, "top": {"eV_against_the_top_on_the_structures_mesh": 0.0, "parting_Cl1–Si2_Å": 2.7, "bonded": "Cl to 1 Mo; Si to 2 Mo and 1 Si"}, "after": {"eV_against_the_top_on_the_structures_mesh": -0.42, "parting_Cl1–Si2_Å": 3.39, "bonded": "Cl to 1 Mo and 1 Si; Si to 2 Mo and 1 Si"}}, "at_the_top": {"bonds_to_the_slab_Å": {"Cl1–Mo(s)": [2.6], "Si2–Si(s)": [2.42], "Si2–Mo(s)": [2.48, 2.75]}, "own_bonds_Å": {"Cl1–Si2": 2.7, "Si2–Cl3": 2.07}, "bader_charge_e": -0.35, "bader_charges_e": {"Cl1": -0.53, "Si2": 0.89, "Cl3": -0.71}, "work_function_eV": {"the_layer_alone": 5.44, "with_it": 5.48}, "wavenumbers_cm-1": "120i 76 87 108 146 204 220 259 529", "to_the_nearest_spectators_Å": ["Si2–N(l) 2.97", "Si2–N(l) 3.26", "Cl1–N(l) 3.26"], "structure_Å": "Cl1 0.00 0.00 1.11; Si2 2.60 -0.31 0.43; Cl3 3.11 -0.50 2.43; Mo(s) 0.53 -1.41 -1.02; Mo(s) 3.98 -0.67 -1.60; Si(s) 2.97 1.96 -0.32; N(l) 0.64 0.43 -1.67; N(l) 3.17 -3.50 0.80; N(l) 0.15 -3.20 0.50"}}, "doubts": ["The barrier to getting through the layer from the gas has no estimate here, and may be what limits this step.", "Some of these results are doubtful; see the notes after them."], "notes_on_the_results": {"doubts": ["SiCl2*, with the layer, moves an atom of the slab by about 1.82 Å, so it doesn't simply lie on the face as that was cut.", "Cl*, with the layer, moves an atom of the slab by about 1.39 Å, so it doesn't simply lie on the face as that was cut.", "SiCl*, with the layer, moves an atom of the slab by about 1.45 Å, so it doesn't simply lie on the face as that was cut.", "In rev-vdW-DF2 2 of 5 starts of SiCl* didn't stay as they were. The lowest of those bonded to a spectator, or changed or pushed off one, 1.44 eV below the given state, which may be short-lived.", "The top, with the layer, moves an atom of the slab by about 1.81 Å, so it doesn't simply lie on the face as that was cut."]}, "run_times": ["a search for a fragment's layers with the learned potential PET-MAD (100 atoms): 3,204 s on 16 vCPUs (AMD EPYC).", "anneals by molecular dynamics, and relaxations with a learned potential, and not DFT (92 atoms): 135 s on one shared H100.", "relaxations with a learned potential, and not DFT (92 atoms): 2 s on one shared H100.", "rev-vdW-DF2 relaxation of a slab in our DFT code, 5 runs (92 atoms): 107 to 220 s each on 16 vCPUs (AMD EPYC, Intel Xeon).", "rev-vdW-DF2 single point on a slab in our DFT code, with a search for lower electronic states, 3 runs (92 to 95 atoms): 28 to 516 s each on 16 vCPUs (AMD EPYC).", "a search for a fragment's poses with the learned potential PET-MAD (75 atoms): 285 s on 16 vCPUs (AMD EPYC).", "a search for a step's saddles with the learned potential PET-MAD, 2 runs (75 to 95 atoms): 618 to 1,169 s each on 16 vCPUs (AMD EPYC).", "a search for a fragment's poses among spectators with the learned potential PET-MAD (95 atoms): 985 s on 16 vCPUs (AMD EPYC).", "rev-vdW-DF2 search for a saddle and its ends in our DFT code, with the learned potential PET-MAD choosing the steps (95 atoms): 663 s on 16 vCPUs (Intel Xeon).", "r²SCAN+rVV10 single point on a slab in our DFT code, with a search for lower electronic states, 2 runs (92 to 95 atoms): 181 to 301 s each on 16 vCPUs (AMD EPYC, Intel Xeon).", "optB88-vdW single point on a slab in our DFT code, with a search for lower electronic states, 2 runs (92 to 95 atoms): 67 to 80 s each on 16 vCPUs (AMD EPYC).", "RPBE single point on a slab in our DFT code, with a search for lower electronic states, 2 runs (92 to 95 atoms): 41 to 71 s each on 16 vCPUs (AMD EPYC).", "rev-vdW-DF2 force constants of an adsorbate by finite differences in our DFT code (95 atoms): 383 s on 16 vCPUs (AMD EPYC)."]}